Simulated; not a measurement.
{"formula": "Li4Pu3HfS8", "space_group": "R-3m", "property": "relaxed structure and formation energy", "method": {"name": "r²SCAN", "program": "dft", "known_error": "On compounds of Pa to Cm in our tests, with or without rVV10, it missed over 50 measured formation enthalpies by 0.07 to 0.08 eV per atom and 147 volumes by 2.2% on average."}, "notes": ["A learned potential took the relaxation's first steps, and DFT finished it. No distortion of lower symmetry was looked for, except any that an order of spins or orbitals brings, so the crystal may be unstable against one.", "The values with spin–orbit coupling rest on a further run, with no atom moved and the spins started along c. All the others leave it out. With Pa to Cm we haven't tested the coupling's effect on the formation energy against measurement, and it can differ much between functionals and between programs.", "The hull is built from a list of measured and predicted phases of these elements, in the same method. Most of those were relaxed by a learned potential and then loosely by DFT, which in a few left the potential's cell as it was.", "In our tests the cohesive energies of 22 transition metals missed by 0.4 eV per atom on average, and a compound carries its elements' errors in proportion.", "In our tests the cohesive energies of Th to Cm missed by up to 1 eV per atom.", "The density takes Pu's mass number as 244.", "The states at the Fermi level are averaged over about 0.1 eV.", "A label such as Li1 counts that element's sites, in the structure's order.", "Our list of phases has no other structure of this formula, so none was compared.", "A partly filled 5f shell has several states in r²SCAN, and a calculation can end in one that is up to 0.1 eV per atom above the lowest, with another gap and another ranking of the magnetic orders. In our tests, r²SCAN's volumes for metals with moments on plutonium ran from 6% too small to 10% too large.", "The moments on plutonium are the spins alone, without the orbital moment, which opposes the spin and is usually as large or larger. The real moments on plutonium, and their order, may be quite different, and in many such metals they vanish. With five 5f electrons plutonium's real moment is about 1 μB at most, and with six it is zero, so a larger spin here doesn't mean a larger real moment.", "Plutonium has no stable isotope, so this crystal is radioactive.", "DFT can miss strong correlation in the 5f bands of plutonium, so the real states at the Fermi level may be quite different.", "r²SCAN can give a metal moments that are too large, or that the real one lacks, and can choose the wrong order."], "caution": "Some of these results are doubtful; see the notes after them.", "structure": {"cell": {"a": 7.867, "c": 18.422}, "sites": [["Li", "3a", 0, 0, 0], ["Li", "9e", 0.5, 0, 0], ["Pu", "9d", 0.5, 0, 0.5], ["Hf", "3b", 0, 0, 0.5], ["S", "6c", 0, 0, 0.2533], ["S", "18h", 0.1545, 0.8455, 0.5819]], "relaxed_in": "r²SCAN", "before_relaxation": {"source": "a calculated one from the Alexandria database", "space_group": "R-3m", "cell": {"a": 7.764, "c": 18.371}, "sites": [["Li", "3a", 0, 0, 0], ["Li", "9e", 0.5, 0, 0], ["Pu", "9d", 0.5, 0, 0.5], ["Hf", "3b", 0, 0, 0.5], ["S", "6c", 0, 0, 0.2514], ["S", "18h", 0.157, 0.843, 0.5827]]}}, "values": {"formation_energy_eV_per_atom": -1.846, "energy_above_hull_meV_per_atom": 56, "cohesive_energy_eV_per_atom": 4.72, "band_gap_eV": 0.0, "states_at_fermi_level_per_eV_per_atom": 0.5, "unenhanced_sommerfeld_coefficient_mJ_per_K2_per_mol_of_atoms": 1.17, "density_g_per_cm3": 6.03, "volume_Å3_per_atom": 20.57, "magnetic_order": "ferromagnetic", "kind_of_order_is_decided_in_this_method": false, "net_moment_μB_per_formula_unit": 16.0, "formation_energy_with_spin_orbit_eV_per_atom": -1.829, "band_gap_with_spin_orbit_eV": 0.0, "states_at_fermi_level_with_spin_orbit_per_eV_per_atom": 0.71, "dimensions_of_bonding": 3, "is_polar": false, "nearest_neighbours_Å": {"Hf–S": 2.59, "Li–S": 2.69, "Pu–S": 2.78}, "neighbours": {"Li1": "6 S at 2.89 Å [LiS₆ octahedron, angles 86 to 94°]", "Li2": "6 S (4 at 2.69 and 2 at 2.71 Å) [LiS₆ octahedron, angles 85 to 95°]", "Pu": "6 S (2 at 2.78 and 4 at 2.80 Å) [PuS₆ octahedron, angles 82 to 98°]", "Hf": "6 S at 2.59 Å [HfS₆ octahedron]", "S1": "3 Li at 2.71 Å and 3 Pu at 2.78 Å", "S2": "1 Hf at 2.59 Å, 3 Li (2 at 2.69 and 1 at 2.89 Å) and 2 Pu at 2.80 Å"}, "shortest_distances_of_other_pairs_Å": {"Li–Pu": 3.82, "Li–Hf": 3.82, "Li–Li": 3.93, "Pu–Pu": 3.93, "Pu–Hf": 3.93}, "lowest_mixture_of_other_formulas": [{"formula": "Pu3S4", "space_group": "I-43d", "share_of_atoms": 0.438, "formation_energy_eV_per_atom": -2.21, "structure_is_by_analogy": true}, {"formula": "Li2HfS3", "space_group": "C2/m", "share_of_atoms": 0.375, "formation_energy_eV_per_atom": -1.739, "structure_is_from": "Alexandria"}, {"formula": "Li2S", "space_group": "Fm-3m", "share_of_atoms": 0.188, "formation_energy_eV_per_atom": -1.511, "structure_is_from": "the Materials Project"}], "energy_above_that_mixture_meV_per_atom": 56}, "notes_on_the_results": {"notes": ["Through its 6 S, Li1 shares edges with 6 Li and 6 Pu, and corners with 6 Hf. Through its 6 S, Li2 shares edges with 6 Li, 4 Pu and 2 Hf, and corners with 6 Pu. Through its 6 S, Pu shares edges with 6 Li, 4 Pu and 2 Hf, and corners with 6 Li. Through its 6 S, Hf shares edges with 6 Li and 6 Pu, and corners with 6 Li.", "The formation energy is relative to bcc Li, distorted δ-Pu (not its usual form, antiferromagnetic in r²SCAN, unlike the real metal), hcp Hf and orthorhombic S₈.", "The magnetic order is undecided, since the lowest states are too close to rank with confidence.", "The magnetic order is in doubt, since the runs that ranked the orders may have filled the orbitals differently.", "Spin–orbit coupling's change in the states at the Fermi level is so large that it may come from a sharp peak in the density of states, and is then unreliable."]}, "run_times": {"relaxation_and_ground_state": ["The learned potential PET-OMat, first guess at the structure, which DFT may not use (16 atoms): 9 s on 4 vCPUs (AMD EPYC).", "r²SCAN single point (16 atoms, 3×3×3 k-mesh, spin-polarised): 36 s on 4 vCPUs (Intel Xeon).", "r²SCAN single point, 8 runs (spin-polarised, light settings): from 24 s (16 atoms, 6×6×6 k-mesh) to 7.1 min (32 atoms, 108 k-points) on 16 vCPUs (Intel Xeon), summing to 15 min.", "r²SCAN single point (32 atoms, 392 k-points, spin-polarised): 7.3 min on 32 vCPUs (Intel Xeon).", "r²SCAN relaxation, 5 runs (spin-polarised): from 2.7 min (16 atoms, 5×5×5 k-mesh, 8 steps) to 15 min (32 atoms, 64 k-points, 7 steps) on 16 vCPUs (Intel Xeon), summing to 36 min.", "r²SCAN relaxation (32 atoms, 392 k-points, spin-polarised, 2 steps): 9.3 min on 32 vCPUs (Intel Xeon).", "r²SCAN single point with band energies, 2 runs (16 atoms, 9×9×9 k-mesh, spin-polarised): 2.2 min (bands at 101 k-points) and 3.1 min (bands at 18 k-points) on 16 vCPUs (Intel Xeon).", "r²SCAN single point with density of states (16 atoms, 4×4×4 k-mesh, 8×8×8 k-mesh for the density of states, spin-polarised): 47 s on 16 vCPUs (Intel Xeon).", "r²SCAN+SOC single point with density of states (16 atoms, 4×4×4 k-mesh, 8×8×8 k-mesh for the density of states): 7.5 min on 16 vCPUs (Intel Xeon).", "Together these used 26 vCPU-hours."]}}